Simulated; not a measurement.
{"formula": "Lu2O3", "space_group": "Ia-3", "property": "point defect", "of": {"defect": "Ni on Lu's site", "site": ["Lu", "8a", 0, 0, 0]}, "method": {"name": "r²SCAN supercell at one k-point, searched from several starting structures in PBEsol, corrected for its size, and set against HSE06's band edges", "program": "VASP 6.6.1, with our DFT code for the band edges and the permittivity, and pydefect 0.10.1 for the correction", "known_error": "Twenty-nine levels of Ti to Cu, nearly all in tetrahedral semiconductors, were 0.2 eV from measured ones on average, but both in gaps of over 3.5 eV were 0.8 too high; formation energies were 0.5 eV off for Schottky and Frenkel pairs, nearly all in halides, and a like calculation of neutral oxygen vacancies was 0.8 eV off."}, "notes": ["Only the nearest neighbours are listed, so longer bonds may be left out. An element's sites are numbered in the order in which the structure lists them.", "The remaining notes are on the crystal's structure and ground state.", "The gap in r²SCAN is typically 20 to 30% too narrow, by our tests."], "caution": "Some of these results are doubtful; see the notes after them.", "values": {"stable_charges": null, "transition_levels": null, "formation_energy_with_fermi_level_at_valence_band_top_eV": null, "formation_energy_with_fermi_level_in_mid_gap_eV": null}, "structure": {"cell": {"a": 10.359}, "sites": [["Lu", "8a", 0, 0, 0], ["Lu", "24d", 0.2831, 0, 0.25], ["O", "48e", 0.0975, 0.1417, 0.6299]], "relaxed_in": "r²SCAN", "starting_structure": "a calculated one from the Materials Project"}, "ground_state": {"method": "r²SCAN", "program": "our DFT code", "energy_above_hull_meV_per_atom": 0, "magnetic_order": "none"}, "notes_on_the_results": {"notes": ["Charges from +1 to −3 were calculated, in a supercell of 80 atoms whose images lie 10.4 Å apart. There, at one mean-value k-point, away from Γ, VASP relaxed 85 defect structures with PBEsol, and then, with r²SCAN, the best at each charge that the defect held. A relaxation stops, often at its first step in the second functional, once it is predicted to gain under 4 meV more in the first or 8 meV in the second, and that gain is counted. One that runs out of steps may have up to 50 meV left. The size correction (after Kumagai and Oba) uses a static permittivity of 12.6. Each of two sites of Lu had its own search through the charges. The numbers here are for the site Lu1, on which the defect costs least in PBEsol at a charge of −1.", "The band edges are HSE06's, by our DFT code, 5.4 eV apart. Aligned by the mean electrostatic potential, HSE06's valence-band top lies 0.98 eV below r²SCAN's, and its conduction-band bottom 0.27 eV above r²SCAN's, whose gap is 4.10 eV with the supercell's settings. Unless it is said below, a deep level stays put while those edges move, so its depth changes by that edge's shift.", "The defect's levels aren't settled, since at a charge of −3 a run didn't finish or didn't settle.", "The study goes on without counting those runs of the defect, so none of the numbers below is settled. r²SCAN also puts Lu's 4f levels so high that they would take a hole that belongs elsewhere. As the Fermi level rises through the gap, the defect's charge goes from +1 to 0, then −1, then −2, then −3. (+1/0) lies 1.52 eV above the valence-band top and 3.84 eV below the conduction-band bottom. (0/−1) lies 1.77 eV above the valence-band top and 3.59 eV below the conduction-band bottom. (−1/−2) lies 5.01 eV above the valence-band top and 0.34 eV below the conduction-band bottom. (−2/−3) lies 5.22 eV above the valence-band top and 0.13 eV below the conduction-band bottom.", "At a charge of −1, with two unpaired electrons and 86% of the atoms' spin on one Ni, it has 6 O at 2.18 to 2.21 Å, where Lu had 6 O at 2.23 Å. At a charge of −2, with one unpaired electron and 90% of the atoms' spin on one Ni, it has 3 O at 1.96 to 2.02 Å, where Lu had 6 O at 2.23 Å (of which 3 O are now 3.06 to 3.17 Å away), and lies 1.0 Å off the site. At a charge of 0, with one unpaired electron and 74% of the atoms' spin on one Ni, it has 6 O at 2.00 to 2.23 Å, where Lu had 6 O at 2.23 Å. At a charge of +1, it has 6 O at 1.98 Å, where Lu had 6 O at 2.23 Å. At a charge of −3, it has 2 O at 1.87 Å, where Lu had 6 O at 2.23 Å (of which 4 O are now 2.66 to 3.54 Å away), and lies 1.3 Å off the site.", "Formation energy, not settled: 0.72 eV with the Fermi level in mid-gap (0.12 eV at the valence-band top and −2.43 eV at the conduction-band bottom), under the conditions of growth that favour the defect most, with chemical potentials, counted from the elements at 0 K, of −1.23 eV for Ni and −8.00 eV for Lu, in equilibrium with O₂ gas at 1000 K and 1 bar and solid NiO from the Materials Project. Where the energy is below zero, the defect would form until it had moved the Fermi level.", "At a charge of 0 the defect can capture an electron from the conduction-band bottom, which frees 3.59 eV. Its luminescence isn't settled, since its levels aren't, so these numbers are only for information. The atoms then move, by 2.2 amu^½ Å in mass-weighted distance, and give 1.07 eV to phonons, so the emission peaks at 2.51 eV. Of that relaxation, 0.30 eV is the correction for the cell's size, mostly for the ions' polarisation beyond it. The motion and its forces are only those within the cell. By the forces that set off that motion, the phonons' mean energy is 61 meV, and so the Huang–Rhys factor is 18. That makes the band 0.60 eV wide at half its height in the cold, and 0.66 eV at 300 K. The two states' parabolas cross 1.5 eV up, which is the classical barrier to capture without light. Any error in HSE06's gap passes into these energies.", "At a charge of −3 at least one starting structure didn't settle, or rearranged the whole cell, and is left out. Where Ni has a partly filled d or f shell, its levels are less sure, since r²SCAN misplaces such a shell. That near the conduction-band bottom, and at so high a charge, (−2/−3) may not lie in the gap at all, given the error of the correction for the cell's size.", "The levels on the other site are only for information, and are from r²SCAN's energies, counted from HSE06's valence-band top. On Lu2 it costs 0.25 eV more in mid-gap, and has (+3/+1) at 0.31 eV; (+1/0) at 1.18 eV; (0/−1) at 1.74 eV; (−1/−2) at 4.42 eV; (−2/−3) at 5.22 eV, though that isn't settled. On Lu2 the levels aren't settled, since r²SCAN puts Lu's 4f levels so high that they make much of the valence-band top, and would take a hole that belongs elsewhere. So a lower state on another site may have been missed.", "The remaining notes are on the crystal's structure and ground state.", "Only estimates put some other structures of this formula higher, so one may still be lower. They rest partly on a stored DFT result in our DFT code's r²SCAN+rVV10, shifted by a fit to the scale of our DFT code's r²SCAN, and partly on a structure that a learned potential relaxed, and DFT didn't."]}, "run_times": {"this_property": ["Our DFT code, r²SCAN single point (40 atoms, 3×3×3 k-mesh): 17 s on 4 vCPUs (AMD EPYC).", "Our DFT code, HSE06 single point with band energies (40 atoms, 3×3×3 k-mesh, bands at 3 k-points): 3.6 min on 32 vCPUs (AMD EPYC).", "Our DFT code, r²SCAN single point with band energies (40 atoms, 32 k-points, bands at 4 k-points): 18 s on 4 vCPUs (AMD EPYC).", "Our DFT code, r²SCAN DFPT Γ-point phonons, permittivity and Born charges with their ground state (40 atoms, 3×3×3 k-mesh, further k-points of its own for the field's response): 3.4 min on 16 vCPUs (AMD EPYC).", "pydefect, finite-size charge corrections, 86 runs: 2 to 4 s each on 4 vCPUs, summing to 3.5 min.", "Its runs, timed or not, include those on the perfect crystal, and any on an element, but not those behind its hull of competing phases."]}}